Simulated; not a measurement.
{"formula": "V2Ir3Pt3", "space_group": "Pm", "property": "magnetic ground state among collinear orders", "method": {"name": "r²SCAN", "program": "dft", "known_error": "On metals of V to Ni other than oxides and halides in our tests, it told rightly whether a magnet has a net moment or is an antiferromagnet in 82 of 96, made strong magnets' net moments 14% too large on average, and gave moments to 13 of 22 that have no magnetic order. Its competing phases and elements may have used any of our builds. Put on one zero, their energies agreed within 0.13 meV per atom in nine of ten, but about one magnetic run in fifty ended in another state."}, "notes": ["The moments are spins alone, and a site's is that within a sphere whose radius is about 0.4 of its atom's shortest bond.", "A label such as V1 counts that element's sites, in the structure's order.", "The values with spin–orbit coupling rest on a further run, with no atom moved and the spins started along c. All the others leave it out.", "The polarisation is averaged over about 0.1 eV.", "Moments that are too large can reverse the polarisation's sign, as they do in iron.", "In our tests r²SCAN made most magnetic metals' net moments too large, a few by over half. A weak moment can be several times too large, and even a large one may not be real."], "caution": "Some of these results are doubtful; see the notes after them.", "values": {"magnetic_order": "ferromagnetic", "kind_of_order_is_decided_in_this_method": false, "net_moment_μB_per_formula_unit": 0.64, "magnetisation_T": 0.066, "site_moments_μB": {"V1": 0.63, "V2": 0.42, "Ir1": -0.12, "Ir2": -0.13, "Ir3": -0.13, "Pt1": -0.03, "Pt3": -0.03}, "spin_polarisation_at_fermi_level_percent": 15, "with_spin_orbit": {"sizes_of_spin_moments_μB": {"V": {"from": 0.35, "to": 0.6}}, "net_spin_moment_μB_per_formula_unit": 0.59}, "without_it_on_the_same_k_points": {"sizes_of_spin_moments_μB": {"V": {"from": 0.36, "to": 0.62}}, "net_spin_moment_μB_per_formula_unit": 0.57}, "list_of_orders": [{"order": "parallel spins", "energy_meV_per_magnetic_atom": 0}, {"order": "spins opposed in half of the V1–V2 pairs at 3.76 Å, half at 3.93 Å and all of the V1–V1 pairs at 4.37 Å (0.2 to 0.6 μB on V)", "energy_meV_per_magnetic_atom": 3.5}, {"order": "spins opposed in none of the V1–V2 pairs at 3.76 Å, all at 3.93 Å and none of the V1–V1 pairs at 4.37 Å (0.3 μB on V)", "energy_meV_per_magnetic_atom": 5.8}]}, "structure": {"cell": {"a": 5.452, "b": 4.373, "c": 5.473, "beta": 119.56}, "sites": [["V", "1a", 0, 0, 0], ["V", "1b", 0.3326, 0.5, 0.6859], ["Ir", "1a", -0.0002, 0, 0.5115], ["Ir", "1a", 0.5003, 0, 0.0042], ["Ir", "1b", 0.8375, 0.5, 0.6784], ["Pt", "1a", 0.5005, 0, 0.5138], ["Pt", "1b", 0.3294, 0.5, 0.177], ["Pt", "1b", 0.8377, 0.5, 0.18]], "relaxed_in": "r²SCAN", "starting_structure": "a calculated one from the Open Quantum Materials Database"}, "ground_state": {"method": "r²SCAN", "program": "dft", "energy_above_hull_meV_per_atom": 71}, "notes_on_the_results": {"notes": ["By their coarse meshes of k-points, the list's energies can be several meV off.", "The magnetic order is undecided, since the lowest states are too close to rank with confidence. One of them has opposed spins and no net moment, and the values are for another. DFT often gives a metal weak moments that the real one lacks, so this one's may not be real.", "This is the lowest state found from 13 collinear starts. The list's distances and energies, per V, are from rougher runs with fewer k-points, on the structure relaxed from parallel spins. With the full k-points, and relaxed only where that promised a gain, the best other state lies 3.8 meV per V higher. The list leaves out further states, from +6.7 up."]}}